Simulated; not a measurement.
{"reaction": "SnCl4(NHMe2) → SnCl4 + HNMe2", "what": "Loss of NHMe2 from tetrachloro(dimethylamine)tin as a neutral molecule, in the gas", "ligands": {"NHMe2": "dimethylamine"}, "about": "Each species is calculated as one uncharged molecule in vacuum, in its lowest form found, whatever its form in a real solid, liquid or vapour. Molecules are chosen to fill series, and some have never been made.", "series": ["Loss of NHMe2 from MCl4(NHMe2) as a neutral molecule, in the gas", "Loss of L from SnCl4L as a neutral molecule, in the gas"], "method": {"program": "The DFT code, in Gaussian basis sets, with all electrons and scalar relativity (X2C).", "structures": "Shapes, conformers and spins were searched with the learned potential OrbMol-v2. The lowest few of each spin were then relaxed in PBE0-D3(BJ), which also gave the harmonic vibrations. That used x2c-TZVPPall on C and H, and the energies' basis on other atoms.", "energies": "Single points on those structures, each with a search for lower electronic states, in x2c-TZVPPall (quadruple zeta from K on) with added diffuse functions, and with no counterpoise correction. Open shells are unrestricted, and so is a singlet where that lowers it. Each species has the spin that is lowest in ωB97M-V, which is the main method. ωB97M(2) is a double hybrid.", "CCSD(T)": "On restricted Hartree–Fock orbitals, in x2c-TZVPPall, plus MP2's change on going to x2c-QZVPPall with added diffuse functions. Hf to Hg instead have cc-pwCVTZ-PP and cc-pwCVQZ-PP, with core potentials. The valence is correlated, with any shells just under it, and the rest is frozen. It isn't extrapolated to a complete basis.", "thermal_terms": "An ideal gas at 1 bar, of rigid rotors with PBE0-D3(BJ)'s unscaled harmonic vibrations. The entropy of modes under about 100 cm⁻¹ is damped by Grimme's formula. Only one conformer counts, so entropies and free energies of floppy molecules are rough. All the methods share these terms, and the spin–orbit shift.", "charges_and_bond_orders": "Intrinsic charges and spin populations come from the DFT code's own form of intrinsic atomic orbitals, and bond orders are Wiberg–Mayer indices in similar orbitals.", "spin_orbit_coupling": "Its shift is that of self-consistent two-component PBE0, in a triple-zeta basis with spin–orbit core potentials on heavy atoms. A light degenerate radical has its first-order lowering instead, and a free F, Cl or Br atom has its hydride's shift plus that lowering (an atom's from the DFT code's built-in PBE atom)."}, "check_against_measurements": "This reaction counts as unchecked, as the check had too few cases like it. On 25 measured binding enthalpies of neutral ligands (mostly CO on transition metals, and amines and ethers on group 13), ωB97M-V is off by a mean of 13 kJ/mol (12%), and misses the marks that were set beforehand.", "check_of_the_search": "Of 139 random reactions that were searched again, with 2.5 times the effort and other random starts, 0 of 263 species and 2 of 32 saddles came out over 4 kJ/mol lower. The largest fall in a barrier was 41 kJ/mol (13%). The reaction enthalpies moved by a mean of 0.1 kJ/mol (0.04%). That leaves out 1 whose repeat hadn't ended.", "products_less_reactants": {"enthalpy_at_298_K_kJ_per_mol": {"ωB97M-V": 81.4, "PBE0-D3(BJ)": 80.4, "r²SCAN-D4": 83.3, "ωB97M(2)": 82.4, "CCSD(T)": 82.3}, "agreement": "The 5 values agree on its sign. They span 3 kJ/mol, or 4% of ωB97M-V's.", "its_parts_kJ_per_mol": {"ωB97M-V electronic energy": 91.1, "spin–orbit shift": -0.1, "PBE0-D3(BJ) zero-point energy": -10.1, "heating to 298 K": 0.5}, "PBE0-D3(BJ)_entropy_at_298_K_J_per_mol_K": 162, "ωB97M-V_Gibbs_energy_at_1_bar_kJ_per_mol": {"298 K": 33, "500 K": -1, "700 K": -33}, "D3(BJ)_dispersion's_part_of_PBE0's_value_kJ_per_mol": 22.1}, "the_broken_bond_in_PBE0-D3(BJ)": {"ligand": "NHMe2", "distances_Å": {"Sn–N": 2.351}, "bond_order": 0.36, "relaxed_force_constant_N_per_m": 73, "ligand's_intrinsic_charge_e": 0.26, "ligand's_Bader_charge_e": 0.16, "electronic_energy_to_part_the_unrelaxed_fragments_kJ_per_mol": 150, "their_relaxation_afterwards_kJ_per_mol": {"the rest": -56, "the ligand": -4}}, "ceilings_on_the_rate": {"method": "A rough ceiling, as no path was searched: the equilibrium constant, times the rate at which the two products would rejoin if every collision of hard spheres 5 Å across did so, and at most kT/h. A barrier to rejoining, a change of spin or the need to line up makes the real rate lower, perhaps by powers of ten. It's the forward rate alone, in the high-pressure limit, so a small molecule at a reactor's pressure can be far slower, and a surface far faster. The rates aren't checked against measurements, and an error of 10 kJ/mol changes one 8-fold at 300 °C. The methods share their entropies, whose error can be tenfold too, and isn't in the spread.", "200 °C": {"log10_of_the_rate_per_s": {"ωB97M-V": 9.4, "PBE0-D3(BJ)": 9.5, "r²SCAN-D4": 9.2, "ωB97M(2)": 9.3, "CCSD(T)": 9.3}, "spread_across_methods_in_powers_of_ten": 0.3, "in_ωB97M-V": {"set_by": "the products' parting", "ΔH_kJ_per_mol": 79, "log10_of_the_prefactor_of_exp(−ΔH/RT)_per_s": 18.1}}, "300 °C": {"log10_of_the_rate_per_s": {"ωB97M-V": 10.9, "PBE0-D3(BJ)": 11.0, "r²SCAN-D4": 10.7, "ωB97M(2)": 10.8, "CCSD(T)": 10.8}, "spread_across_methods_in_powers_of_ten": 0.3, "in_ωB97M-V": {"set_by": "the products' parting", "ΔH_kJ_per_mol": 78, "log10_of_the_prefactor_of_exp(−ΔH/RT)_per_s": 18.0}}, "400 °C": {"log10_of_the_rate_per_s": {"ωB97M-V": 11.9, "PBE0-D3(BJ)": 12.0, "r²SCAN-D4": 11.8, "ωB97M(2)": 11.9, "CCSD(T)": 11.9}, "spread_across_methods_in_powers_of_ten": 0.2, "in_ωB97M-V": {"set_by": "the products' parting", "ΔH_kJ_per_mol": 76, "log10_of_the_prefactor_of_exp(−ΔH/RT)_per_s": 17.9}}}, "species": [{"species": "SnCl4(NHMe2)", "name": "tetrachloro(dimethylamine)tin", "formula": "C2H7Cl4NSn", "spin": "singlet", "starts_relaxed": {"by the learned potential": 40, "by DFT, until clearly higher": 2}, "in_PBE0-D3(BJ)": {"bonds_to_the_centre": [{"ligand": "Cl", "count": 4, "distances_Å": {"Sn–Cl": 2.338}, "bond_order": 0.75, "relaxed_force_constant_N_per_m": 189, "ligand's_intrinsic_charge_e": -0.39}, {"ligand": "NHMe2", "count": 1, "distances_Å": {"Sn–N": 2.351}, "bond_order": 0.36, "relaxed_force_constant_N_per_m": 73, "ligand's_intrinsic_charge_e": 0.26}], "angles_degrees": {"Cl–Sn–Cl": [95, 97, 113, 122], "Cl–Sn–N": [84, 179]}, "centre's_charge_e": {"intrinsic": 1.28, "Bader": 2.11}, "dipole_moment_D": 6.62, "highest_filled_level_eV": -8.56, "orbital_gap_eV": 5.98, "zero_point_energy_kJ_per_mol": 265.9, "entropy_at_298_K_J_per_mol_K": 473, "strongest_harmonic_infrared_bands_[cm⁻¹,km/mol]": [[364, 124], [373, 70], [930, 49], [1033, 62], [3056, 67]], "atoms_Å": "Sn 0.000 0.000 0.000; Cl -0.256 1.665 1.622; Cl -0.176 0.820 -2.182; Cl 2.335 -0.093 0.072; Cl -0.315 -2.266 0.491; C -2.983 -0.243 1.232; N -2.350 0.056 -0.058; C -2.939 -0.756 -1.130; H -2.772 -1.279 1.491; H -2.578 0.409 2.001; H -4.065 -0.104 1.166; H -2.497 1.038 -0.274; H -4.022 -0.613 -1.164; H -2.503 -0.477 -2.086; H -2.724 -1.804 -0.930"}}, {"species": "SnCl4", "name": "tin tetrachloride", "formula": "Cl4Sn", "spin": "singlet", "starts_relaxed": {"by the learned potential": 16, "by DFT, until clearly higher": 3}, "in_PBE0-D3(BJ)": {"bonds_to_the_centre": [{"ligand": "Cl", "count": 4, "distances_Å": {"Sn–Cl": 2.289}, "bond_order": 0.85, "relaxed_force_constant_N_per_m": 251, "ligand's_intrinsic_charge_e": -0.33}], "angles_degrees": {"Cl–Sn–Cl": [109, 110]}, "centre's_charge_e": {"intrinsic": 1.31, "Bader": 2.07}, "dipole_moment_D": 0.0, "highest_filled_level_eV": -9.78, "orbital_gap_eV": 6.59, "zero_point_energy_kJ_per_mol": 12.7, "entropy_at_298_K_J_per_mol_K": 364, "strongest_harmonic_infrared_bands_[cm⁻¹,km/mol]": [[123, 30], [403, 194]], "atoms_Å": "Sn 0.000 0.000 0.000; Cl -1.517 -1.010 -1.386; Cl 2.059 0.006 -1.000; Cl -0.657 2.154 0.410; Cl 0.115 -1.151 1.976"}}, {"species": "HNMe2", "name": "dimethylamine", "formula": "C2H7N", "smiles": "CNC", "spin": "singlet"}], "run_times": ["search over shapes, conformers and spins, with the learned potential OrbMol-v2, 3 runs (5 to 15 atoms): 16 to 143 s each on 4 vCPUs (AMD EPYC).", "PBE0-D3(BJ) relaxations and vibrations, in the DFT code (15 atoms): 311 s on 8 vCPUs (AMD EPYC).", "single points in four functionals, with PBE0's charges and bond orders, in the DFT code (15 atoms): 155 s on 8 vCPUs (AMD EPYC).", "PBE0-D3(BJ) relaxations and vibrations, in the DFT code, 2 runs (5 to 10 atoms): 17 to 192 s each on 4 vCPUs (AMD EPYC).", "single points in four functionals, with PBE0's charges and bond orders, in the DFT code, 2 runs (5 to 10 atoms): 28 to 29 s each on 4 vCPUs (AMD EPYC).", "PBE0 single points without and with spin–orbit coupling, in the DFT code (15 atoms): 25 s on 8 vCPUs (AMD EPYC).", "CCSD(T) in a triple-zeta basis, and MP2 in a quadruple-zeta one, in the DFT code (15 atoms): 493 s on 16 vCPUs (AMD EPYC).", "PBE0 single points without and with spin–orbit coupling, in the DFT code, 2 runs (5 to 10 atoms): 4 to 7 s each on 4 vCPUs (AMD EPYC).", "CCSD(T) in a triple-zeta basis, and MP2 in a quadruple-zeta one, in the DFT code, 2 runs (5 to 10 atoms): 11 to 21 s each on 8 vCPUs (AMD EPYC).", "PBE0-D3(BJ) single points of the two unrelaxed fragments, in the DFT code (5 atoms): 13 s on 4 vCPUs (AMD EPYC)."]}